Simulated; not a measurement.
{"formula": "C13H18N2O7", "space_group": "P1", "property": "electric field gradients and quadrupole couplings", "method": {"name": "r²SCAN+rVV10", "program": "dft", "known_error": "In our tests on 74 crystals, 83 quadrupole couplings of various elements lay typically 10% from the measured ones, and within 25% four times in five, though small ones can be far off."}, "notes": ["The gradients are for atoms at rest. Vzz is the tensor's principal value of largest size. A coupling is the size of eQVzz/h, for the isotope's tabulated quadrupole moment Q (Stone, IAEA, INDC(NDS)-0833, 2021). A site's number counts its element's sites in the structure's order.", "Our tests had no ²H, and no ¹⁴N in a molecule. Where water or a CH₃, NH₃ or NH₄ group turns, a measured coupling is an average, and can be far smaller.", "The remaining notes are on the crystal's structure and ground state.", "In a crystal of molecules, the gap in r²SCAN+rVV10 was typically 35 to 45% narrower than by G₀W₀ in our tests."], "caution": "Some of these results are doubtful; see the notes after them.", "values": {"sites": {"C1": {"Vzz_1e21_V_per_m2": 4.29, "asymmetry": 0.22}, "C2": {"Vzz_1e21_V_per_m2": 3.5, "asymmetry": 0.26}, "C3": {"Vzz_1e21_V_per_m2": -1.03, "asymmetry": 0.91}, "C4": {"Vzz_1e21_V_per_m2": 4.41, "asymmetry": 0.37}, "C5": {"Vzz_1e21_V_per_m2": 3.14, "asymmetry": 0.95}, "C6": {"Vzz_1e21_V_per_m2": 3.89, "asymmetry": 0.41}, "C7": {"Vzz_1e21_V_per_m2": 1.02, "asymmetry": 0.69}, "C8": {"Vzz_1e21_V_per_m2": -3.75, "asymmetry": 0.96}, "C9": {"Vzz_1e21_V_per_m2": 2.16, "asymmetry": 0.68}, "C10": {"Vzz_1e21_V_per_m2": 0.94, "asymmetry": 0.78}, "C11": {"Vzz_1e21_V_per_m2": -3.58, "asymmetry": 0.64}, "C12": {"Vzz_1e21_V_per_m2": -3.84, "asymmetry": 0.71}, "C13": {"Vzz_1e21_V_per_m2": 4.46, "asymmetry": 0.1}, "H1": {"Vzz_1e21_V_per_m2": 2.56, "asymmetry": 0.04, "isotope": "2H", "quadrupole_coupling_size_MHz": 0.177, "highest_NQR_line_MHz": 0.135}, "H2": {"Vzz_1e21_V_per_m2": 2.64, "asymmetry": 0.04, "isotope": "2H", "quadrupole_coupling_size_MHz": 0.182, "highest_NQR_line_MHz": 0.139}, "H3": {"Vzz_1e21_V_per_m2": 2.69, "asymmetry": 0.1, "isotope": "2H", "quadrupole_coupling_size_MHz": 0.186, "highest_NQR_line_MHz": 0.144}, "H4": {"Vzz_1e21_V_per_m2": 2.75, "asymmetry": 0.02, "isotope": "2H", "quadrupole_coupling_size_MHz": 0.19, "highest_NQR_line_MHz": 0.143}, "H5": {"Vzz_1e21_V_per_m2": 2.67, "asymmetry": 0.07, "isotope": "2H", "quadrupole_coupling_size_MHz": 0.184, "highest_NQR_line_MHz": 0.142}, "H6": {"Vzz_1e21_V_per_m2": 2.63, "asymmetry": 0.19, "isotope": "2H", "quadrupole_coupling_size_MHz": 0.182, "highest_NQR_line_MHz": 0.145}, "H7": {"Vzz_1e21_V_per_m2": 2.61, "asymmetry": 0.07, "isotope": "2H", "quadrupole_coupling_size_MHz": 0.181, "highest_NQR_line_MHz": 0.138}, "H8": {"Vzz_1e21_V_per_m2": 2.59, "asymmetry": 0.08, "isotope": "2H", "quadrupole_coupling_size_MHz": 0.179, "highest_NQR_line_MHz": 0.137}, "H9": {"Vzz_1e21_V_per_m2": 2.83, "asymmetry": 0.02, "isotope": "2H", "quadrupole_coupling_size_MHz": 0.196, "highest_NQR_line_MHz": 0.148}, "H10": {"Vzz_1e21_V_per_m2": 2.65, "asymmetry": 0.08, "isotope": "2H", "quadrupole_coupling_size_MHz": 0.183, "highest_NQR_line_MHz": 0.141}, "H11": {"Vzz_1e21_V_per_m2": 2.82, "asymmetry": 0.03, "isotope": "2H", "quadrupole_coupling_size_MHz": 0.195, "highest_NQR_line_MHz": 0.148}, "H12": {"Vzz_1e21_V_per_m2": 2.74, "asymmetry": 0.08, "isotope": "2H", "quadrupole_coupling_size_MHz": 0.189, "highest_NQR_line_MHz": 0.146}, "H13": {"Vzz_1e21_V_per_m2": 2.74, "asymmetry": 0.03, "isotope": "2H", "quadrupole_coupling_size_MHz": 0.189, "highest_NQR_line_MHz": 0.143}, "H14": {"Vzz_1e21_V_per_m2": 2.59, "asymmetry": 0.04, "isotope": "2H", "quadrupole_coupling_size_MHz": 0.179, "highest_NQR_line_MHz": 0.136}, "H15": {"Vzz_1e21_V_per_m2": 2.85, "asymmetry": 0.09, "isotope": "2H", "quadrupole_coupling_size_MHz": 0.197, "highest_NQR_line_MHz": 0.152}, "H16": {"Vzz_1e21_V_per_m2": 3.58, "asymmetry": 0.15, "isotope": "2H", "quadrupole_coupling_size_MHz": 0.247, "highest_NQR_line_MHz": 0.195}, "H17": {"Vzz_1e21_V_per_m2": 2.63, "asymmetry": 0.08, "isotope": "2H", "quadrupole_coupling_size_MHz": 0.182, "highest_NQR_line_MHz": 0.14}, "H18": {"Vzz_1e21_V_per_m2": 2.72, "asymmetry": 0.06, "isotope": "2H", "quadrupole_coupling_size_MHz": 0.188, "highest_NQR_line_MHz": 0.144}, "O1": {"Vzz_1e21_V_per_m2": -15.0, "asymmetry": 0.21, "isotope": "17O", "quadrupole_coupling_size_MHz": 9.31, "highest_NQR_line_MHz": 2.77}, "O2": {"Vzz_1e21_V_per_m2": -18.4, "asymmetry": 0.95, "isotope": "17O", "quadrupole_coupling_size_MHz": 11.4, "highest_NQR_line_MHz": 3.03}, "O3": {"Vzz_1e21_V_per_m2": 15.3, "asymmetry": 0.47, "isotope": "17O", "quadrupole_coupling_size_MHz": 9.45, "highest_NQR_line_MHz": 2.73}, "O4": {"Vzz_1e21_V_per_m2": -14.9, "asymmetry": 0.02, "isotope": "17O", "quadrupole_coupling_size_MHz": 9.23, "highest_NQR_line_MHz": 2.77}, "O5": {"Vzz_1e21_V_per_m2": -13.2, "asymmetry": 0.64, "isotope": "17O", "quadrupole_coupling_size_MHz": 8.2, "highest_NQR_line_MHz": 2.3}, "O6": {"Vzz_1e21_V_per_m2": -18.5, "asymmetry": 0.98, "isotope": "17O", "quadrupole_coupling_size_MHz": 11.4, "highest_NQR_line_MHz": 3.04}, "O7": {"Vzz_1e21_V_per_m2": -16.1, "asymmetry": 1.0, "isotope": "17O", "quadrupole_coupling_size_MHz": 9.99, "highest_NQR_line_MHz": 2.64}, "N1": {"Vzz_1e21_V_per_m2": -5.66, "asymmetry": 0.55, "Vzz_axis": "at 89° to the line to its nearest atom, an H", "isotope": "14N", "quadrupole_coupling_size_MHz": 2.8, "highest_NQR_line_MHz": 2.49}, "N2": {"Vzz_1e21_V_per_m2": -7.15, "asymmetry": 0.05, "Vzz_axis": "at 89° to its shortest bond (to C)", "isotope": "14N", "quadrupole_coupling_size_MHz": 3.53, "highest_NQR_line_MHz": 2.7}}}, "structure": {"cell": {"a": 5.86, "b": 6.628, "c": 9.356, "alpha": 77.68, "beta": 81.61, "gamma": 76.28}, "sites": [["C", "1a", 0, 0, 0], ["C", "1a", 0.0121, 0.7643, 0.0312], ["C", "1a", 0.0458, 0.1628, 0.1973], ["C", "1a", 0.1851, 0.0666, 0.0701], ["C", "1a", 0.2592, 0.2488, 0.5036], ["C", "1a", 0.3569, 0.8487, 0.5524], ["C", "1a", 0.4007, 0.054, 0.4651], ["C", "1a", 0.4441, 0.1683, 0.8635], ["C", "1a", 0.4951, 0.4427, 0.3048], ["C", "1a", 0.5394, 0.3495, 0.7715], ["C", "1a", 0.5677, 0.0645, 0.3492], ["C", "1a", 0.8007, 0.2462, 0.1458], ["C", "1a", 0.9702, 0.7878, 0.6463], ["H", "1a", 0.018, 0.057, 0.8809], ["H", "1a", 0.0396, 0.039, 0.2947], ["H", "1a", 0.0413, 0.6616, 0.7348], ["H", "1a", 0.1177, 0.2882, 0.2205], ["H", "1a", 0.1814, 0.6866, 0.9803], ["H", "1a", 0.2294, 0.5738, 0.4445], ["H", "1a", 0.3306, 0.9352, 0.1023], ["H", "1a", 0.35, 0.849, 0.6698], ["H", "1a", 0.4085, 0.4375, 0.6965], ["H", "1a", 0.5017, 0.7212, 0.5232], ["H", "1a", 0.5631, 0.4566, 0.8393], ["H", "1a", 0.6762, 0.9249, 0.3122], ["H", "1a", 0.7047, 0.2938, 0.7081], ["H", "1a", 0.7774, 0.4074, 0.0828], ["H", "1a", 0.8219, 0.746, 0.6105], ["H", "1a", 0.8364, 0.6537, 0.2107], ["H", "1a", 0.8692, 0.7348, 0.9803], ["H", "1a", 0.9112, 0.9373, 0.6851], ["O", "1a", 0.0982, 0.2632, 0.6034], ["O", "1a", 0.1412, 0.8067, 0.5213], ["O", "1a", 0.2797, 0.2328, 0.9699], ["O", "1a", 0.4992, 0.9868, 0.8448], ["O", "1a", 0.5455, 0.6123, 0.2428], ["O", "1a", 0.7719, 0.1042, 0.0605], ["O", "1a", 0.9944, 0.6821, 0.1846], ["N", "1a", 0.321, 0.4306, 0.4181], ["N", "1a", 0.6115, 0.2511, 0.2674]], "relaxed_in": "r²SCAN+rVV10", "starting_structure": "a measured one from the Crystallography Open Database"}, "ground_state": {"method": "r²SCAN+rVV10", "program": "dft", "energy_above_hull_meV_per_atom": 207, "magnetic_order": "none"}, "notes_on_the_results": {"notes": ["By Löwdin's projections, N1's p orbital along the axis of Vzz holds 1.54 electrons, and the two across it 1.26 each on average; N2's p orbital along the axis of Vzz holds 1.53 electrons, and the two across it 1.19 each on average. These counts move charge from anions to cations, so they compare only between sites with like neighbours, and to about 0.03 electron. In our tests such counts followed large changes of a gradient, but not always those of about 10%.", "Where the asymmetry is near 1, Vzz's sign and axis say little."]}, "run_times": {"this_property": ["r²SCAN+rVV10 single point with electric field gradients (40 atoms, 120 k-points): 43 s on 16 vCPUs (Intel Xeon).", "r²SCAN+rVV10 single point (40 atoms, 120 k-points): 57 s on 16 vCPUs (Intel Xeon).", "Together these used 27 vCPU-minutes."]}}